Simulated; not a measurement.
{"formula": "CdCr2Se3S", "space_group": "Imm2", "property": "electric field gradients and quadrupole couplings", "method": {"name": "r²SCAN", "program": "dft", "known_error": "In our tests on 74 crystals, none a known magnet or with a U, 83 quadrupole couplings lay typically 10% from the measured ones, but small ones can be far off, and in four salts with nearly degenerate d orbitals Fe's Mössbauer splittings were mostly 1.6 to 3 times too large."}, "notes": ["The gradients are for atoms at rest. Vzz is the tensor's principal value of largest size. A coupling is the size of eQVzz/h, for the isotope's tabulated quadrupole moment Q (Stone, IAEA, INDC(NDS)-0833, 2021). A site's number counts its element's sites in the structure's order.", "The gradients are those of the magnetic state, whose order, uneven filling of the orbitals or slight distortion can give a site a gradient or an asymmetry that the structure's symmetry forbids. Where it makes a site's atoms differ, the largest is given. An NQR line leaves out the hyperfine field of that order, which would split it.", "The remaining notes are on the crystal's structure and ground state.", "r²SCAN can choose the wrong magnetic order, or give one to a crystal that really has none."], "caution": "Some of these results are doubtful; see the notes after them.", "values": {"sites": {"Cd1": {"Vzz_1e21_V_per_m2": -3.27, "asymmetry": 0.86}, "Cd2": {"Vzz_1e21_V_per_m2": 0.29, "asymmetry": 0.98}, "Cr1": {"Vzz_1e21_V_per_m2": -1.09, "asymmetry": 0.09, "isotope": "53Cr", "quadrupole_coupling_size_MHz": 3.96, "highest_NQR_line_MHz": 1.98}, "Cr2": {"Vzz_1e21_V_per_m2": -1.18, "asymmetry": 0.14, "isotope": "53Cr", "quadrupole_coupling_size_MHz": 4.29, "highest_NQR_line_MHz": 2.15}, "Se1": {"Vzz_1e21_V_per_m2": 4.73, "asymmetry": 0.23}, "Se2": {"Vzz_1e21_V_per_m2": 4.95, "asymmetry": 0.23}, "Se3": {"Vzz_1e21_V_per_m2": 6.04, "asymmetry": 0.07}, "S": {"Vzz_1e21_V_per_m2": 2.86, "asymmetry": 0.07, "Vzz_axis": "towards a neighbouring Cd", "isotope": "33S", "quadrupole_coupling_size_MHz": 4.8, "highest_NQR_line_MHz": 2.4}}}, "structure": {"cell": {"a": 7.564, "b": 7.534, "c": 10.679}, "sites": [["Cd", "2a", 0, 0, 0], ["Cd", "2b", 0, 0.5, 0.2262], ["Cr", "4c", 0.2515, 0, 0.3526], ["Cr", "4d", 0, 0.2572, 0.6069], ["Se", "4c", 0.2183, 0, 0.5894], ["Se", "4d", 0, 0.2232, 0.3686], ["Se", "4d", 0, 0.2738, 0.8451], ["S", "4c", 0.2853, 0, 0.1248]], "relaxed_in": "r²SCAN", "starting_structure": "a calculated one from the Materials Project"}, "ground_state": {"method": "r²SCAN", "program": "dft", "energy_above_hull_meV_per_atom": 8, "magnetic_order": "ferromagnetic"}, "notes_on_the_results": {"notes": ["Among the atoms of S, Vzz lies along 2 different directions.", "By Löwdin's projections, S's p orbital along the axis of Vzz holds 1.62 electrons, and the two across it 1.63 each on average. These counts move charge from anions to cations, so they compare only between sites with like neighbours, and to about 0.03 electron. In our tests an imbalance of under 0.2 electron followed the gradient poorly.", "Where the asymmetry is near 1, Vzz's sign and axis say little.", "The remaining notes are on the crystal's structure and ground state.", "Without a U, the gap in r²SCAN of a compound with moments on an open d shell can be several times too narrow."]}, "run_times": {"this_property": ["r²SCAN single point with electric field gradients (14 atoms, 128 k-points, spin-polarised): 42 s on 16 vCPUs (Intel Xeon).", "r²SCAN single point (14 atoms, 128 k-points, spin-polarised): 62 s on 16 vCPUs (Intel Xeon).", "Together these used 28 vCPU-minutes."]}}